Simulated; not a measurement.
{"formula": "AgBiF4", "space_group": "P4/mmm", "property": "point defect", "of": {"defect": "O on F's site"}, "method": {"name": "HSE06 supercell at one k-point, with the atoms held where r²SCAN left them after a search in PBEsol, and corrected for its size", "program": "VASP 6.6.1, with our DFT code for the band gap and the permittivities, and pydefect 0.10.1 for the correction", "known_error": "Only two deep acceptors' levels were checked, which were 0.06 and 0.13 eV deeper than measured; it binds localised holes less deeply than our study in r²SCAN, by up to 2 eV in the widest gaps."}, "notes": ["Charges from +1 to −1 were calculated, in a supercell of 48 atoms whose images lie 9.8 Å apart. There, at one mean-value k-point, away from Γ, VASP relaxed nine defect structures with PBEsol, and then, with r²SCAN, the best at each charge that the defect held. A relaxation stops, often at its first step in the second functional, once it is predicted to gain under 4 meV more in the first or 8 meV in the second, and that gain is counted. One that runs out of steps may have up to 50 meV left. The size correction (after Kumagai and Oba) uses a static permittivity of 9 to 75 by axis.", "Only the nearest neighbours are listed, so longer bonds may be left out.", "In such a compound of Bi, HSE06's gap may be too wide as well as too narrow, and the levels' depths err with it.", "The remaining notes are on the crystal's structure and ground state.", "r²SCAN puts Cu's and Ag's filled d levels too high, so such a compound's gap is typically 1 to 2 eV too narrow, and can close.", "With spin–orbit coupling a gap in r²SCAN is usually too narrow, so it needn't be nearer the real one than the gap without."], "structure": {"cell": {"a": 3.957, "c": 5.816}, "sites": [["Ag", "1a", 0, 0, 0], ["Bi", "1d", 0.5, 0.5, 0.5], ["F", "4i", 0, 0.5, 0.2734]], "relaxed_in": "r²SCAN", "starting_structure": "a calculated one, made by putting other elements into a structure from the Materials Project or the Crystallography Open Database and relaxing it with the learned potential PET-OMat"}, "values": {"host_band_gap_eV": 3.81, "stable_charges": [0, -1], "further_charges_may_be_stable": true, "transition_levels": [{"charges": "0/-1", "above_valence_band_eV": 1.01, "below_conduction_band_eV": 2.8}]}, "ground_state": {"method": "r²SCAN", "program": "our DFT code", "energy_above_hull_meV_per_atom": 19, "magnetic_order": "none"}, "notes_on_the_results": {"notes": ["VASP then ran HSE06 on three of the defect's structures and on the perfect cell, with the atoms held. Those are the states that were stable in r²SCAN or might become so, and the hybrid hasn't tested any other charge. The valence-band top is the perfect cell's highest level, moved by r²SCAN's step from its k-point to the true top, and the gap of 3.8 eV is HSE06's by our DFT code. These values leave out spin–orbit coupling, which narrows the ground state's gap by 0.49 eV.", "As the Fermi level rises through the gap, the defect's charge goes from 0 to −1. (0/−1) lies 1.01 eV above the valence-band top and 2.80 eV below the conduction-band bottom. No positive state was found to be stable in the gap (but no starting structure put a second hole into the first one's distortion).", "Counting from the valence-band top, the study from r²SCAN's energies, in the same gap, has (0/−1) at 1.70 eV. That study's energy at a charge of 0 isn't plain r²SCAN's, whose self-interaction tends to spread a carrier. The trapped hole's energy is taken from its orbital, as calculated in the same structure without that carrier.", "At a charge of −1, it has 2 Bi at 2.17 Å, 2 Ag at 2.42 Å and 5 F at 2.68 to 2.86 Å, where F had 2 Bi at 2.38 Å, 2 Ag at 2.54 Å and 5 F at 2.64 to 2.80 Å. At a charge of 0, with one unpaired electron and 88% of the atoms' spin on one O and two Ag, it has 2 Ag at 2.23 Å, 2 Bi at 2.37 Å and 5 F at 2.80 to 2.86 Å, where F had 2 Bi at 2.38 Å, 2 Ag at 2.54 Å and 5 F at 2.64 to 2.80 Å.", "With self-interaction taken out, the study in r²SCAN traps a hole 1.70 eV from the valence-band top, at a charge of 0. Methods can differ by half an eV or more on such a carrier, even on one structure."]}, "run_times": {"this_property": ["Our DFT code, r²SCAN single point, 2 runs (6 atoms): 4 s (96 k-points) and 6 s (392 k-points) on 4 vCPUs (AMD EPYC).", "Our DFT code, HSE06 single point with band energies (6 atoms, 108 k-points, bands at 2 k-points): 16 s on 16 vCPUs (Intel Xeon).", "Our DFT code, r²SCAN single point with band energies (6 atoms, 216 k-points, bands at 4 k-points): 4 s on 4 vCPUs (AMD EPYC).", "Our DFT code, r²SCAN DFPT Γ-point phonons, permittivity and Born charges with their ground state (6 atoms, 150 k-points, further k-points of its own for the field's response): 51 s on 4 vCPUs (Intel Xeon).", "pydefect, finite-size charge corrections, 15 runs: 2 to 4 s each on 4 vCPUs (Intel Xeon), summing to 36 s.", "Its runs, timed or not, include those on the perfect crystal, and the semilocal search for the defect's structures."]}}